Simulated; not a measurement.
{"formula": "Co8Zn", "space_group": "I4/mmm", "property": "optical response and colour of a metal", "method": {"name": "r²SCAN", "program": "dft", "known_error": "In our tests on 21 metals, its reflectance near 633 nm missed the measured one by 4 percentage points in the median, but by 19 to 28 in copper, TiN and AuAl₂, and in an earlier test by 38 in VN."}, "notes": ["The spectrum is that of independent particles, without local fields or spin–orbit coupling. The free electrons' damping isn't calculated, but taken as 0.1 eV. The transitions between bands are smeared by 0.1 eV, and their lifetimes, which would smooth peaks and dips, are left out.", "A reflectance is a flat surface's at normal incidence, and the colour is that of its mirror reflection in daylight. They and ε are means over polarisations. The film is free-standing and has that mean ε, and the sunlight is AM1.5G. The sphere is far smaller than the wavelength, and a value for a range is a mean over photon energy. The dip is the lowest clear local minimum from 390 to 750 nm, and its place is only rough.", "These are the figures of the magnetic order that is given, and can change much with that order. The plasma energy and colour can be far off if the moments are false.", "The lowest plasmon is taken as the first energy at which ε₁ rises through zero with an ε₂ under 2, or under 5 if that zero is sharp. The strongest peak of energy loss can lie far higher. Over 8 eV ε₁ often grazes zero, so the plasmon can be many eV wide, and another zero could have counted. Its energy hasn't been tested against measurement.", "The remaining notes are on the crystal's structure and ground state.", "r²SCAN puts the magnetic metals Cr, Fe and Co too low in energy beside many of their compounds, so one that has been made can seem unstable, most of all where that element is among its competing phases.", "r²SCAN can give a metal moments that are too large, or that the real one lacks, and can choose the wrong order."], "structure": {"cell": {"a": 7.481, "c": 3.556}, "sites": [["Co", "8h", 0.3284, 0.3284, 0], ["Co", "8i", 0.3381, 0, 0], ["Zn", "2a", 0, 0, 0]], "relaxed_in": "r²SCAN", "starting_structure": "a calculated one from the Alexandria database"}, "values": {"unscreened_plasma_energy_of_free_electrons_eV": 6.29, "least_unscreened_plasma_energy_over_polarisations_eV": 6.12, "polarisation_of_plasmon_and_onset": "none, as they are those of the mean ε", "lowest_plasmon_eV": 12.18, "interband_onset_eV": null, "reflectance_percent": {"450 nm": 56, "550 nm": 63, "633 nm": 67, "650 nm": 68}, "permittivity_at_633_nm": {"ε1": -12, "ε2": 20}, "dip_in_reflectance": {"wavelength_nm": 430, "reflectance_percent": 53}, "interband_ε2": {"0.5 eV": 92, "0.75 eV": 49, "1 eV": 35, "1.25 eV": 25, "1.5 eV": 26, "2 eV": 19, "3 eV": 15, "5 eV": 4.3}, "plasmonic_quality_−ε1/ε2_at_633_nm": 0.58, "colour_CIELAB": {"L*": 84, "a*": 0, "b*": 6, "C*": 6}, "sunlight_absorbed_by_an_opaque_piece_percent": 29, "daylight_through_a_10_nm_film_percent": 23, "width_of_hyperbolic_range_eV": 0.0, "absorption_of_a_small_sphere_in_water_um2_per_um3": {"400 to 700 nm": 16, "700 to 1350 nm": 3.7}, "mean_interband_ε2_from_800_to_2500_nm": 40}, "ground_state": {"method": "r²SCAN", "program": "dft", "energy_above_hull_meV_per_atom": 32, "magnetic_order": "ferromagnetic"}, "notes_on_the_results": {"notes": ["The free electrons' plasma energy is 6.29 eV (6.1 across c and 6.6 along c). With the transitions between bands, the lowest plasmon lies at 12.18 eV, where the mean ε₁ rises through zero and ε₂, with the free electrons' part, is 1.7.", "Up to 8 eV, the mean ε₂ of the transitions between bands has a local peak of 5.6 at 6.7 eV. It is already over 1 at 0.3 eV, the lowest energy that is looked at, so no onset is given. A clear window, in which it stays under 1 just above the plasmon, is looked for only where the plasmon lies under 5 eV.", "Between 0.5 and 5 eV, a small sphere of it in water absorbs with its most prominent peak at 4.91 eV, where its cross-section for each volume is 117 μm² per μm³ and ε is −2.7 + 4.4i for the polarisation that absorbs most. The sphere's plasmon needs ε₁ near −3.5 and a small ε₂."]}, "run_times": {"this_property": ["r²SCAN single point with independent-particle optics (9 atoms, 1,029 k-points, 156 bands, k·p interpolation between the k-points, spin-polarised): 5.5 min on 4 vCPUs (AMD EPYC)."]}}